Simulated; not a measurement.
{"formula": "CsSnSbS3", "space_group": "P2_1/m", "property": "electric field gradients and quadrupole couplings", "method": {"name": "r²SCAN+rVV10", "program": "dft", "known_error": "In our tests on 74 crystals, 83 quadrupole couplings of various elements lay typically 10% from the measured ones, and within 25% four times in five, though small ones can be far off."}, "notes": ["The gradients are for atoms at rest. Vzz is the tensor's principal value of largest size. A coupling is the size of eQVzz/h, for the isotope's tabulated quadrupole moment Q (Stone, IAEA, INDC(NDS)-0833, 2021). A site's number counts its element's sites in the structure's order.", "Spin–orbit coupling is left out, which can move the gradients at and beside Sn and Sb. In our tests it moved some heavy elements' by next to nothing, and Bi's in Bi₂Se₃ by over half.", "The remaining notes are on the crystal's structure and ground state.", "The gap in r²SCAN+rVV10 is typically 20 to 30% too narrow, by our tests."], "caution": "The crystal's structure or ground state is in some doubt; see the notes after the results.", "structure": {"cell": {"a": 7.121, "b": 4.038, "c": 12.172, "beta": 82.99}, "sites": [["Cs", "2e", 0.1923, 0.25, 0.1495], ["Sn", "2e", 0.7526, 0.25, 0.483], ["Sb", "2e", 0.3776, 0.25, 0.7844], ["S", "2e", 0.1152, 0.25, 0.678], ["S", "2e", 0.4547, 0.25, 0.3838], ["S", "2e", 0.7325, 0.25, 1.0871]], "relaxed_in": "r²SCAN+rVV10", "starting_structure": "a calculated one from the Alexandria database"}, "values": {"sites": {"Cs": {"Vzz_1e21_V_per_m2": 9.15, "asymmetry": 0.59, "isotope": "133Cs", "quadrupole_coupling_size_MHz": 0.759, "highest_NQR_line_MHz": 0.157}, "Sn": {"Vzz_1e21_V_per_m2": -17.0, "asymmetry": 0.0}, "Sb": {"Vzz_1e21_V_per_m2": -29.2, "asymmetry": 0.01, "Vzz_axis": "at 22° to its shortest bond (to S)", "isotope": "121Sb", "quadrupole_coupling_size_MHz": 383, "highest_NQR_line_MHz": 115}, "S1": {"Vzz_1e21_V_per_m2": 13.0, "asymmetry": 0.06, "isotope": "33S", "quadrupole_coupling_size_MHz": 21.8, "highest_NQR_line_MHz": 10.9}, "S2": {"Vzz_1e21_V_per_m2": 1.93, "asymmetry": 0.77, "isotope": "33S", "quadrupole_coupling_size_MHz": 3.24, "highest_NQR_line_MHz": 1.77}, "S3": {"Vzz_1e21_V_per_m2": -12.1, "asymmetry": 0.71, "isotope": "33S", "quadrupole_coupling_size_MHz": 20.4, "highest_NQR_line_MHz": 11.0}}}, "ground_state": {"method": "r²SCAN+rVV10", "program": "dft", "energy_above_hull_meV_per_atom": 40, "magnetic_order": "none"}, "notes_on_the_results": {"notes": ["By Löwdin's projections, Sb's p orbital along the axis of Vzz holds 0.92 electrons, and the two across it 0.75 each on average. These counts move charge from anions to cations, so they compare only between sites with like neighbours, and to about 0.03 electron. In our tests an imbalance of under 0.2 electron followed the gradient poorly.", "The remaining notes are on the crystal's structure and ground state.", "The crystal's relaxation moved far from the starting structure.", "The crystal's strongest bonds, judged by their lengths, formed layers before its relaxation, and now form a three-dimensional network."]}, "run_times": {"this_property": ["r²SCAN+rVV10 single point with electric field gradients (12 atoms, 135 k-points): 19 s on 16 vCPUs (Intel Xeon).", "r²SCAN+rVV10 single point (12 atoms, 135 k-points): 17 s on 16 vCPUs (Intel Xeon).", "Together these used 9.6 vCPU-minutes."]}}